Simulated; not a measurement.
{"formula": "Ca2MnPt3Ge4", "space_group": "P-4m2", "property": "electric field gradients and quadrupole couplings", "method": {"name": "r²SCAN", "program": "dft", "known_error": "These runs use the DFT code's usual PAW data, as the ground state did."}, "notes": ["The gradients are for atoms at rest. Vzz is the tensor's principal value of largest size. A coupling is the size of eQVzz/h, for the isotope's tabulated quadrupole moment Q (Stone, IAEA, INDC(NDS)-0833, 2021). A site's number counts its element's sites in the structure's order.", "Spin–orbit coupling is left out, which can move the gradients at and beside Pt. In our tests it moved some heavy elements' by next to nothing, and Bi's in Bi₂Se₃ by over half.", "The gradients are those of the magnetic state, whose order, uneven filling of the orbitals or slight distortion can give a site a gradient or an asymmetry that the structure's symmetry forbids. Where it makes a site's atoms differ, the largest is given. An NQR line leaves out the hyperfine field of that order, which would split it.", "The remaining notes are on the crystal's structure and ground state.", "r²SCAN can give a metal moments that are too large, or that the real one lacks, and can choose the wrong order."], "caution": "Some of these results are doubtful; see the notes after them.", "structure": {"cell": {"a": 4.236, "c": 10.479}, "sites": [["Ca", "2g", 0, 0.5, 0.2508], ["Mn", "1a", 0, 0, 0], ["Pt", "1b", 0.5, 0.5, 0], ["Pt", "2g", 0, 0.5, 0.6273], ["Ge", "1c", 0.5, 0.5, 0.5], ["Ge", "1d", 0, 0, 0.5], ["Ge", "2g", 0, 0.5, 0.8646]], "relaxed_in": "r²SCAN", "starting_structure": "a calculated one from the Alexandria database"}, "values": {"sites": {"Ca": {"Vzz_1e21_V_per_m2": 1.0, "asymmetry": 0.04, "isotope": "43Ca", "quadrupole_coupling_size_MHz": 0.983, "highest_NQR_line_MHz": 0.211}, "Mn": {"Vzz_1e21_V_per_m2": 1.59, "asymmetry": 0.0, "isotope": "55Mn", "quadrupole_coupling_size_MHz": 12.7, "highest_NQR_line_MHz": 3.81}, "Pt1": {"Vzz_1e21_V_per_m2": 2.93, "asymmetry": 0.0, "Vzz_axis": "along c"}, "Pt2": {"Vzz_1e21_V_per_m2": -7.88, "asymmetry": 0.06, "Vzz_axis": "along c (towards a neighbouring Ge)"}, "Ge1": {"Vzz_1e21_V_per_m2": -6.12, "asymmetry": 0.0, "isotope": "73Ge", "quadrupole_coupling_size_MHz": 29.0, "highest_NQR_line_MHz": 4.84}, "Ge2": {"Vzz_1e21_V_per_m2": -7.47, "asymmetry": 0.0, "isotope": "73Ge", "quadrupole_coupling_size_MHz": 35.4, "highest_NQR_line_MHz": 5.9}, "Ge3": {"Vzz_1e21_V_per_m2": -3.93, "asymmetry": 0.75, "isotope": "73Ge", "quadrupole_coupling_size_MHz": 18.6, "highest_NQR_line_MHz": 2.96}}}, "ground_state": {"method": "r²SCAN", "program": "dft", "energy_above_hull_meV_per_atom": 20, "magnetic_order": "ferromagnetic", "kind_of_order_is_decided_in_this_method": false}, "notes_on_the_results": {"notes": ["By Löwdin's projections in the DFT code, Pt1's d orbitals hold 9.02 electrons, and dxy + dx²−y² − (dxz + dyz)/2 − dz² is −0.04, with z along the axis of Vzz; Pt2's d orbitals hold 8.99 electrons, and dxy + dx²−y² − (dxz + dyz)/2 − dz² is −0.05, with z along the axis of Vzz. These counts move charge from anions to cations, so they compare only between sites with like neighbours, and to about 0.03 electron. A positive imbalance makes Vzz more positive, but uneven p orbitals, which aren't counted, often outweigh it.", "The gradient at Pt1 and Pt2 is what is left of large parts that cancel.", "At Ca, Mn, Ge1, Ge2 and Ge3, a coarser mesh of k-points may change the gradient by up to a quarter, or by 0.04 × 10²¹ V/m² where it is small.", "We haven't compared a gradient at Pt1 and Pt2 with measurement, so the known error doesn't cover it.", "The remaining notes are on the crystal's structure and ground state.", "The magnetic order is undecided, since the lowest states are too close to rank with confidence."]}, "run_times": {"this_property": ["r²SCAN single point with electric field gradients (10 atoms, 2,250 k-points, spin-polarised): 2.6 min on 16 vCPUs (Intel Xeon).", "r²SCAN single point with electric field gradients on a coarser k-mesh as a check (10 atoms, 968 k-points, spin-polarised): 2.4 min on 4 vCPUs (Intel Xeon).", "r²SCAN single point (10 atoms, 576 k-points, spin-polarised): 53 s on 16 vCPUs (AMD EPYC).", "Together these used 66 vCPU-minutes."]}}